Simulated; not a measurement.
{"formula": "AgVICl6", "space_group": "P1", "property": "refractive index and optical absorption", "method": {"name": "r²SCAN+rVV10 by independent particles, moved to HSE06's gap, without excitons, local fields, phonons or spin–orbit coupling", "program": "dft", "known_error": "We have no test on magnets, and in our tests on 54 other crystals with direct gaps over 1.2 eV, it missed the refractive index measured below the gap by 3% on average."}, "notes": ["HSE06 can hold up moments and open a false gap in a compound that is really a metal, as many with one d electron or a mixed valence are.", "The onsets share the error of HSE06's gap. In our tests on 44 magnetic insulators of 3d metals, HSE06 missed the measured gap, mostly an edge of absorption, by 0.7 eV on average, and was usually too wide.", "Coordinates of k are in the reciprocal axes of the conventional cell.", "The remaining notes are on the crystal's structure and ground state.", "Without a U, the gap in r²SCAN+rVV10 of a compound with moments on an open d shell can be several times too narrow.", "r²SCAN+rVV10 can choose the wrong magnetic order, or give one to a crystal that really has none."], "caution": "Some of these results are doubtful; see the notes after them.", "values": {"refractive_index_at_long_wavelengths": 2.16, "electronic_permittivity": 4.66, "refractive_index_at_589_nm": 2.43, "refractive_index_at_589_nm_by_polarisation": {"at 47° from c": 2.09, "at 37° from a": 2.32, "at 49° from b": 2.83}, "birefringence_at_long_wavelengths": 0.509, "birefringence_at_589_nm": 0.735, "abbe_number": null, "onset_of_direct_absorption_at_1_per_μm_eV": 1.98, "onset_above_band_gap_eV": 0.12, "onset_of_direct_absorption_at_10_per_μm_eV": 2.66, "direct_absorption_at_589_nm_per_μm": 4.4, "efficiency_of_an_ideal_solar_cell_0.5_μm_thick_by_direct_absorption_percent": 21.1}, "structure": {"cell": {"a": 7.361, "b": 6.071, "c": 6.383, "alpha": 60.57, "beta": 77.38, "gamma": 82.44}, "sites": [["Ag", "1a", 0, 0, 0], ["V", "1a", 0.7173, -0.0547, 0.6195], ["I", "1a", 0.2787, 0.3435, 0.8815], ["Cl", "1a", 0.1433, 0.5488, 0.1388], ["Cl", "1a", 0.0198, -0.1225, 0.5101], ["Cl", "1a", 0.4103, 0.1185, 0.6072], ["Cl", "1a", 0.6611, 0.6153, 0.964], ["Cl", "1a", 0.6653, -0.0837, 0.3002], ["Cl", "1a", 0.789, 0.2659, 0.6586]], "relaxed_in": "r²SCAN+rVV10", "starting_structure": "a calculated one from the Alexandria database"}, "ground_state": {"method": "r²SCAN+rVV10", "program": "dft", "energy_above_hull_meV_per_atom": 39, "magnetic_order": "ferromagnetic", "kind_of_order_is_decided_in_this_method": false}, "notes_on_the_results": {"notes": ["Every transition is moved up by 1.23 eV, which makes the least direct gap 1.96 eV, as in HSE06. The band gap in HSE06 is 1.86 eV, and without phonons nothing is absorbed between the two.", "The transition across r²SCAN+rVV10's least direct gap, at the zone-boundary point k = (0.5, 0, 0.5), is forbidden or nearly so: its Kane energy 2|p|²/m is under 0.01 eV. No transition at that point up to 3.0 eV higher has a mean Kane energy of 1 eV.", "Some polarisation reaches 1 per μm at 1.97 eV, and at 2.07 eV all of them do, a spread of 0.10 eV. The first polarisation lies at 36° from c and the last at 46° from b, 88° apart.", "Up to 9 eV, the mean ε₂, smoothed by 0.1 eV, has peaks of 1.5 at 2.6 eV and 4.6 at 5.0 eV.", "Light of 589 nm lies above the direct gap, so the index there is the real part of a complex one, which we haven't tested and which can change fast with the wavelength. The mean index rises by 0.0399 from 656 to 486 nm, for an Abbe number of 35.8, which doesn't count, since the crystal absorbs at or near those wavelengths.", "Sunlight (AM1.5G) offers 17.9 mA/cm² above the band gap of 1.86 eV, of which a film 500 nm thick on a mirror, with no reflection at its front, absorbs 14.7 by direct transitions. With only the radiative loss of a perfect absorber with that gap, a film's efficiency would be 21.1%. That is as uncertain as the absorption near the edge.", "The shift exceeds the gap that it corrects, so the strength of the absorption near the edge is uncertain. Where that absorption is strong, the index is uncertain too, even at long wavelengths. In a magnet one shift for all transitions is crude, and those within an ion's own shell, which colour many such crystals, are missing. If p, d or f levels of I form a band edge, spin–orbit coupling mixes them, which can brighten a weak or forbidden transition, though not one that parity forbids, and can shrink the spread between polarisations.", "The remaining notes are on the crystal's structure and ground state.", "The crystal's relaxation moved far from the starting structure.", "The crystal's strongest bonds, judged by their lengths, formed layers before its relaxation, and now form a three-dimensional network.", "The magnetic order is undecided, since the lowest states are too close to rank with confidence.", "The gap depends on the order: in r²SCAN+rVV10 and on the same k-points, another state, with opposed spins and no net moment, has a gap that is 0.07 eV wider."]}, "run_times": {"this_property": ["HSE06 single point with band energies (9 atoms, 32 k-points, bands at 1 k-point, spin-polarised): 45 s on 16 vCPUs (Intel Xeon).", "r²SCAN+rVV10 single point with independent-particle optics (9 atoms, 180 k-points, 95 bands, k·p interpolation between the k-points, spin-polarised): 2.1 min on 16 vCPUs (Intel Xeon).", "r²SCAN+rVV10 single point with independent-particle optics (9 atoms, 180 k-points, 1 k-point for the optics, 20 empty bands, spin-polarised): 2.4 min on 16 vCPUs (Intel Xeon).", "Together these used 84 vCPU-minutes."]}}